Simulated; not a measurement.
{"formula": "AgPF6", "space_group": "R-3m", "property": "spin–orbit splittings at the band edges", "method": {"name": "r²SCAN with spin–orbit coupling", "program": "dft", "known_error": "In our tests on 11 semiconductors with no atom heavier than tellurium, r²SCAN's split-off energies were typically 5% under the measured ones (in Carrier and Wei, arXiv:cond-mat/0403409), while its gaps are usually too narrow, and its spin splittings have had only one test against measurement (Sakano et al., arXiv:1205.3005)."}, "notes": ["The bands, and so the gap, were made self-consistent with spin–orbit coupling, with no atom moved.", "The crystal has an inversion, which with time reversal keeps every level twofold, so no band's spins are split.", "Coordinates of k are in the reciprocal axes of the conventional cell.", "The remaining notes are on the crystal's structure and ground state.", "r²SCAN+rVV10 puts Cu's and Ag's filled d levels too high, so such a compound's gap is typically 1 to 2 eV too narrow, and can close."], "caution": "The crystal's structure or ground state is in some doubt; see the notes after the results.", "structure": {"cell": {"a": 6.956, "c": 6.546}, "sites": [["Ag", "3a", 0, 0, 0], ["P", "3b", 0, 0, 0.5], ["F", "18h", 0.1091, 0.8909, 0.6439]], "relaxed_in": "r²SCAN+rVV10", "starting_structure": "a calculated one from the Alexandria database"}, "values": {"r²SCAN_gap_without_the_coupling_eV": 4.15, "r²SCAN_gap_with_the_coupling_eV": 3.98, "valence_top_at": "zone-boundary point k = (0.5, 0, 0.5)", "conduction_bottom_at": "Γ", "valence_spin_splitting_meV": 0, "valence_spin_splitting_coefficient_α_eV_Å": 0, "conduction_spin_splitting_meV": 0, "conduction_spin_splitting_coefficient_α_eV_Å": 0}, "ground_state": {"method": "r²SCAN+rVV10", "program": "dft", "energy_above_hull_meV_per_atom": 0, "magnetic_order": "none"}, "notes_on_the_results": {"notes": ["Without the coupling, neither edge is a threefold level that lies clear of the other bands, so no split-off energy is given.", "The remaining notes are on the crystal's structure and ground state.", "The crystal's relaxation began in space group C2/m with 8 atoms in the primitive cell, and ended within 0.03 Å of the higher symmetry of space group R-3m.", "The crystal's strongest bonds, judged by their lengths, formed layers before its relaxation, and now form a three-dimensional network."]}, "run_times": {"this_property": ["r²SCAN single point, 2 runs (8 atoms): 5 s (96 k-points) and 8 s (378 k-points) on 4 vCPUs (AMD EPYC).", "r²SCAN single point with band energies, 2 runs (8 atoms, 96 k-points): 7 s (bands at 32 k-points) and 9 s (bands at 188 k-points) on 4 vCPUs (AMD EPYC).", "r²SCAN+SOC single point with band energies (8 atoms, 96 k-points, with a search for the band edges over many further k-points): 6 s on 16 vCPUs (AMD EPYC).", "Together these used 3.5 vCPU-minutes."]}}